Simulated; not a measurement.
{"formula": "PbBr2", "space_group": "Pnma", "property": "the gap in a hybrid made for molecules, with unscreened exchange at long range", "method": {"name": "a long-range corrected hybrid, starting from the crystal as relaxed in r²SCAN+rVV10", "program": "dft", "settings": {"hybrid": "LC-wPBE"}, "run_in": "LC-ωPBE", "as_run": ["The DFT code calculated the crystal as relaxed in r²SCAN+rVV10, with no atom moved, in LC-ωPBE, which has no exact exchange at short range and 100% at long range, on PBE."], "in_general": "CAM-B3LYP (Yanai et al., 2004) and LC-ωPBE (Vydrov and Scuseria, 2006) lack a crystal's screening. Spin–orbit coupling and zero-point motion are left out. Allowing for those, in our tests CAM-B3LYP's gaps were 1 to 3 eV too wide in semiconductors and main-group oxides, and LC-ωPBE's 4 to 5, reaching 5 and 7 with partly filled d shells. CAM-B3LYP was within about 1 eV in alkali halides and alkaline-earth fluorides. The DFT code gives the levels and the moments. Our own scripts find the band edges, taking levels between the k-mesh's points from a like hybrid of shorter range.", "caveats": ["Spin–orbit coupling, which is left out, may narrow this gap. In our tests on 186 insulators with lead, pooled over methods from PBE and r²SCAN to hybrids and G₀W₀, it took 0.3 eV off the gap in the median, and up to 1.4."]}, "notes": ["The DFT code calculated the crystal as relaxed in r²SCAN+rVV10, with no atom moved, in LC-ωPBE, which has no exact exchange at short range and 100% at long range, on PBE."], "structure": {"cell": {"a": 8.004, "b": 4.725, "c": 9.581}, "sites": [["Pb", "4c", 0.2344, 0.25, 0.0895], ["Br", "4c", 0.0172, 0.25, 0.8384], ["Br", "4c", 0.1419, 0.25, 0.4206]], "relaxed_in": "r²SCAN+rVV10", "starting_structure": "a measured one from the Crystallography Open Database"}, "values": {"band_gap_by_LC-ωPBE_in_eV": 8.75}, "notes_on_the_results": {"notes": ["Band gap (LC-ωPBE): 8.75 eV, indirect, from a point near k = (0.39, 0.45, 0.03) to a point near k = (0.37, 0, 0.41). The least direct gap is 8.87 eV, at a point near k = (0.37, 0, 0.37). Spin–orbit coupling, which is left out, may narrow this gap. In our tests on 186 insulators with lead, pooled over methods from PBE and r²SCAN to hybrids and G₀W₀, it took 0.3 eV off the gap in the median, and up to 1.4. r²SCAN+rVV10's own gap is 3.54 eV, and its least direct gap is 3.66 eV. Here k is in the reciprocal axes of the conventional cell."]}, "run_times": {"this_calculation": ["LC-ωPBE single point (12 atoms, 16 k-points): 65 s on 16 vCPUs (Intel Xeon).", "The DFT code, double-range-separated hybrid single point with band energies (12 atoms, 16 k-points, bands at 11 k-points): 6.7 min on 16 vCPUs (Intel Xeon).", "Together these used 2.1 vCPU-hours."]}}